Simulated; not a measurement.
{"fragment": "chd", "formula": "C6H8", "covered_by": "CH2CHCH2*, 3 in the cell, or 2.9 a nm²", "abbreviations": {"chd": "1,3-cyclohexadiene, C6H8"}, "face": "Ru(0001)", "about": "Part of a network of reactions for the thermal atomic layer deposition of Ru on itself. The slab was cut from the crystal at rev-vdW-DF2's lattice (a = 2.711, c = 4.276 Å), and is 6.4 Å thick, with its lowest 50% of atoms held. In rev-vdW-DF2's tests of this slab with Cl, CO and an adatom, a finer k-mesh than the energies' moved an energy of adsorption by up to 0.01 eV (0.5%), a wider cell (where the site was the same) by 0.01 eV (0.6%), and more held layers by 0.07 eV (3.3%), where the percentages are of those energies' mean size.", "method": "Plane-wave PAW DFT in our DFT code. rev-vdW-DF2 made the structures and vibrations, from starts that learned potentials proposed, and r²SCAN+rVV10, optB88-vdW and RPBE are single points on those structures. optB88-vdW is close kin to rev-vdW-DF2, so their agreement shows little. RPBE has no dispersion, so it binds large fragments too weakly, to the slab and to each other. A star marks what is adsorbed. Energies are electronic, with no zero-point energy unless they say so. PET-MAD ran with D3 dispersion. The slab is Ru64, with its lowest 32 atoms held, in a cell of 1.02 nm² by 22.5 Å, with a dipole correction. Its k-mesh is 2×2 shifted for structures and 3×3 shifted for energies, which are extrapolated from a Gaussian smearing of 0.2 eV. Each energy had a search for lower electronic states. rev-vdW-DF2's also tested for a magnet, and the other methods have spin only where it found one. In a bond or a structure the slab's atoms are marked (s) and the layer's (l), and z is from the slab's highest atom under the layer alone. Atoms count as bonded within 1.22 times the sum of their covalent radii plus 0.1 Å, and hollows of different stacking aren't told apart. Wavenumbers are with the slab held still, so by the reduced mass the stretch of a bond to one of its atoms is too low, by up to about half where that atom is much the lighter. The layer is held still too, so the stretch of a heavy atom's bond to one of its light atoms can be several times too low. The layer's copies are spectators, and whatever the equation names is added to them. Every structure has that same count, which stay whole on the slab but are arranged anew, and its energy is taken against the layer alone, as its own search arranged it, which needn't be the lowest way. What is added can squeeze the spectators into the rest of a small cell, which can cost more than on a wide face at this coverage. Only a metal atom that is added, bare or in a complex, may bond to spectators, and not if one of its ligands is their like. Any other bond to one counts as another species, and so as another step. Whether such a layer would form, or last at a process's temperature, isn't tested here.", "the_layer_alone_in_rev-vdW-DF2": {"copies_by_their_bonds": {"C to 1 Ru (×3)": 2, "C to 1 Ru; C to 2 Ru (×2)": 1}}, "known_errors": ["Against 9 binding energies of H, O and small molecules on Ru, Rh and Ir, derived from measurements, the mean absolute error was 0.33 eV (29% of the mean size) in rev-vdW-DF2, 0.49 (43%) in r²SCAN+rVV10, 0.33 (29%) in optB88-vdW and 0.29 (25%) in RPBE. In rev-vdW-DF2, all of them were too strong. RPBE's error is mostly that of NH₃ and two alkanes, which it binds too weakly or not at all. In rev-vdW-DF2, 7 differences between them of over 0.2 eV (0.61 on average) were 25% off, and 100% had the right sign. So rev-vdW-DF2 missed our pass mark (0.2 eV and 25%, with differences under 50% off and 85% right in sign). Trends between faces are barely tested. No measured case had a halogen, a precursor or a large ligand, or was on Mo or a compound.", "That check is of clean faces. Among spectators only two values were checked, water's binding among O on Ru and CO's barrier to burning among O on Rh (with 0.44 of a layer, against the measured 0.5), and the mean absolute error was 0.18 eV (20% of the mean size) in rev-vdW-DF2, 0.33 (37%) in r²SCAN+rVV10, 0.18 (21%) in optB88-vdW and 0.27 (30%) in RPBE. These are too few for a pass.", "A lower arrangement may exist. A fragment that is no step's reactant has seldom had such a start.", "Of 161 random states and tops on covered faces, a search twice as long from another seed found one lower by over 0.1 eV for 29 (18%), by 1.12 eV at most, and only a higher one for 25. It found one for 1 of the 2 that had none.", "In 14 random cases with no spin in the narrower cells, VASP's r²SCAN+rVV10 gave the saddles' heights over their two ends within 0.008 eV of this program's on average (1.0% of their mean size), and 0.04 eV at worst."], "search": "The learned potential PET-MAD relaxed 72 starts, and then 48 changes to the lowest. Some were set aside, as it broke up (3 starts). Another learned potential relaxed the lowest again. DFT relaxed 5 of the proposed structures.", "reaction": "chd(g) → chd*", "its_energy_eV": {"covered": {"rev-vdW-DF2": -1.75, "r²SCAN+rVV10": -2.12, "optB88-vdW": -1.57, "RPBE": 0.71, "range": "2.83 eV, 184% of their mean size (0.55 eV without RPBE)", "signs": "differ, but only by RPBE's"}, "clean": {"rev-vdW-DF2": -2.48, "r²SCAN+rVV10": -2.89, "optB88-vdW": -2.29, "RPBE": -0.72}}, "rise_from_the_clean_face_eV": {"rev-vdW-DF2": 0.72, "r²SCAN+rVV10": 0.77, "optB88-vdW": 0.72, "RPBE": 1.43, "range": "0.71 eV, 78% of their mean size (0.05 eV without RPBE)", "signs": "agree"}, "in_rev-vdW-DF2": {"bonded": "C to 1 Ru (×4)", "bonded_on_the_clean_face": "C to 1 Ru (×3); C to 2 Ru; H to 1 Ru", "bonds_to_the_slab_Å": {"C1–Ru(s)": [2.39], "C3–Ru(s)": [2.15], "C5–Ru(s)": [2.21], "C13–Ru(s)": [2.19]}, "own_bonds_Å": {"C1–C3": 1.45, "C3–C5": 1.49, "C5–C7": 1.53, "C7–C10": 1.52, "C1–C13": 1.43, "C10–C13": 1.52}, "bader_charge_e": -0.53, "bader_charges_e": {"C1": -0.13, "C3": -0.12, "C5": -0.13, "C7": 0.05, "C10": 0.04, "C13": -0.12}, "work_function_eV": {"the_layer_alone": 3.92, "with_it": 3.73}, "wavenumbers_cm-1": "125 130 173 211 240 282 375 414 503 526 574 711 760 770 820 838 878 893 920 978 1000 1049 1066 1113 1127 1178 1227 1274 1294 1317 1350 1372 1398 1418 2557 2849 2893 2906 2954 2968 3000 3030", "to_the_nearest_spectators_Å": ["H6–H(l) 1.83", "H4–H(l) 1.95", "H12–H(l) 2.04"], "structure_Å": "C1 0.00 0.00 2.02; H2 -1.02 0.39 2.20; C3 0.19 -1.43 2.02; H4 -0.55 -2.01 2.58; C5 1.62 -1.86 2.07; H6 1.68 -2.92 2.33; C7 2.42 -1.04 3.08; H8 3.46 -1.40 3.17; H9 1.95 -1.17 4.08; C10 2.42 0.45 2.75; H11 2.68 1.06 3.63; H12 3.25 0.65 2.01; C13 1.09 0.92 2.18; H14 0.79 1.92 2.49; Ru(s) 1.03 0.74 -0.01; Ru(s) -0.28 -1.64 -0.06; Ru(s) 2.37 -1.68 0.00; H(l) 3.33 -3.58 2.77; H(l) -1.86 -3.45 2.70; H(l) 5.19 1.07 2.49"}, "run_times": ["a search for a fragment's layers with the learned potential PET-MAD (136 atoms): 3,846 s on 16 vCPUs (AMD EPYC).", "anneals by molecular dynamics, and relaxations with a learned potential, and not DFT (88 atoms): 125 s on one shared H100.", "relaxations with a learned potential, and not DFT, 2 runs (88 to 102 atoms): 1 to 2 s each on one shared H100.", "rev-vdW-DF2 relaxation of a slab in our DFT code, 9 runs (88 to 102 atoms): 64 to 210 s each on 16 vCPUs (AMD EPYC, Intel Xeon).", "rev-vdW-DF2 single point on a slab in our DFT code, with a search for lower electronic states, 4 runs (88 to 102 atoms): 33 to 490 s each on 16 vCPUs (AMD EPYC, Intel Xeon).", "a search for a fragment's poses with the learned potential PET-MAD (78 atoms): 195 s on 16 vCPUs (AMD EPYC).", "a search for a fragment's poses among spectators with the learned potential PET-MAD (102 atoms): 491 s on 16 vCPUs (Intel Xeon).", "r²SCAN+rVV10 single point on a slab in our DFT code, with a search for lower electronic states, 2 runs (88 to 102 atoms): 158 to 179 s each on 16 vCPUs (AMD EPYC, Intel Xeon).", "optB88-vdW single point on a slab in our DFT code, with a search for lower electronic states, 2 runs (88 to 102 atoms): 106 to 114 s each on 16 vCPUs (Intel Xeon).", "RPBE single point on a slab in our DFT code, with a search for lower electronic states, 2 runs (88 to 102 atoms): 64 to 78 s each on 16 vCPUs (Intel Xeon).", "rev-vdW-DF2 force constants of an adsorbate by finite differences in our DFT code, 3 runs (102 atoms): 288 to 643 s each on 16 vCPUs (AMD EPYC, Intel Xeon)."]}